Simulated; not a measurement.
{"formula": "CdZnSeS", "space_group": "P3m1", "property": "second-order optical susceptibility", "method": {"name": "r²SCAN perturbation theory to third order, for the electrons at low frequency with the ions held", "program": "The DFT code, with our own scripts for the figures over directions", "known_error": "In our tests on 17 crystals with gaps over 1.5 eV in r²SCAN, a main entry was typically 15% from the one measured with infrared light and at worst 3 times it, in NaNO₂, and small entries were far rougher."}, "notes": ["The response has local fields but no excitons, and keeps r²SCAN's own gap, which is about 1.7 eV on its k-mesh, though a mesh can miss the band edges.", "d is half of χ⁽²⁾, in Voigt's notation with x along a and z along c. Symmetry, and Kleinman's at low frequency, gives the entries that aren't listed, and all change sign in the inverted crystal.", "A powder's d is Kurtz and Perry's root mean square over orientations, which ignores phase matching. The largest d is a size, without its sign.", "The remaining notes are on the crystal's structure and ground state.", "The gap in r²SCAN is typically 20 to 30% too narrow, by our tests."], "values": {"powder_d_pm_per_V": 11.1, "largest_d_with_pump_and_harmonic_polarised_alike_pm_per_V": 20.4, "light_polarised_for_that_d": "along c", "d_pm_per_V": {"d33": -20.4, "d31": 9.26, "d22": -5.15}, "refractive_indices_for_light_polarised": {"across c": 2.414, "along c": 2.441}, "miller_ratio_pm_per_V": 0.096}, "structure": {"cell": {"a": 4.074, "c": 6.691}, "sites": [["Cd", "1a", 0, 0, 0], ["Zn", "1b", "1/3", "2/3", 0.4852], ["Se", "1a", 0, 0, 0.6043], ["S", "1b", "1/3", "2/3", 0.1374]], "relaxed_in": "r²SCAN", "starting_structure": "a calculated one from the Open Quantum Materials Database"}, "ground_state": {"method": "r²SCAN", "program": "dft", "energy_above_hull_meV_per_atom": 41, "magnetic_order": "none"}, "notes_on_the_results": {"notes": ["Miller's ratio is the powder's d over the cube of the mean linear susceptibility. The run bounds its own numerical error at 0.01 pm/V in an entry of d."]}, "run_times": {"this_property": ["r²SCAN DFPT Raman tensors and χ⁽²⁾ with their ground state (4 atoms, 144 k-points, 600-point k-mesh for the density and further k-points of its own for the field's response): 71 s on 16 vCPUs (AMD EPYC)."]}}